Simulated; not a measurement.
{"formula": "Sc2Ir5GeSi2", "space_group": "P4/mbm", "property": "Bader charges", "method": {"name": "r²SCAN, with Bader's analysis of the density", "program": "our DFT code", "known_error": "In our tests on over 100 crystals, our DFT code's and VASP's mean charges of an element differed by 0.01 e in the median, and by about 0.3 e at most, in perchlorates, where our DFT code's match a calculation with all the electrons."}, "notes": ["Sites are numbered by element in the order of the structure's list, and are given only where an element's atoms differ by 0.05 e or more.", "A Bader charge is not an oxidation state: in a salt it's usually smaller, and in an alloy it also counts how the atoms share the space.", "Our own script averages the atoms' charges, and gives any maximum of the density on a bond between two like atoms of a non-metal or metalloid to those atoms.", "Electrons between the atoms, as in an electride, count as an atom's unless the density has a maximum there.", "The values leave out spin–orbit coupling."], "values": {"mean_charges_e": {"Sc": 1.71, "Ir": -1.29, "Ge": 0.43, "Si": 1.3}, "charges_of_unlike_sites_e": {"Ir1": -1.56, "Ir2": -1.22}, "mean_basin_volumes_Å3": {"Sc": 9.9, "Ir": 20.4, "Ge": 13.5, "Si": 8.2}}, "structure": {"cell": {"a": 9.327, "c": 3.48}, "sites": [["Sc", "4g", 0.1732, 0.6732, 0], ["Ir", "2c", 0, 0.5, 0.5], ["Ir", "8j", 0.0705, 0.2071, 0.5], ["Ge", "2a", 0, 0, 0], ["Si", "4g", 0.3738, 0.8738, 0]], "relaxed_in": "r²SCAN", "starting_structure": "a calculated one from the Alexandria database"}, "ground_state": {"method": "r²SCAN", "program": "our DFT code", "energy_above_hull_meV_per_atom": 85, "magnetic_order": "none"}, "run_times": {"this_property": ["Our DFT code, r²SCAN single point with Bader charges (20 atoms, 288 k-points): 42 s on 16 vCPUs (Intel Xeon)."]}}